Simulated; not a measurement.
{"series": "Cu in silicides, on a non-metal's site", "what_changes": "the host", "about": "These values are gathered from the members' own records, and the series may have further members that aren't given here. A pair of members is compared in the methods that have both. The methods disagree on it if two put it in opposite orders, each by more than any stated margin, and it's otherwise too close to tell if one is within that margin. Signs are counted likewise. A percentage is null where the mean size is within the margin. Agreement between methods doesn't show that they're right.", "quantities": [{"quantity": "the solution energy from the guest's element, with the replaced atom going to its own pure element, in eV", "methods_and_checks": [{"for": ["TiSi (Si site)", "Ti₅Si₃ (Si site)", "CoSi₂ (Si site)", "NiSi (Si site)", "NiSi₂ (Si site)", "Ni₂Si (Si site)", "Ni₃Si (Si site)", "ZrSi₂ (Si site)", "NbSi₂ (Si site)", "MoSi₂ (Si site)", "Mo₃Si (Si site)", "CsCl-type RuSi (Si site)", "RhSi (Si site)", "Pd₂Si (Si site)", "TaSi₂ (Si site)", "WSi₂ (Si site)", "IrSi (Si site)"], "about": "Calculated in the DFT code at 0 K, at r²SCAN's structures, which began from a learned potential's search. The other methods are single points. These solution energies haven't been checked against measurements."}, {"for": ["VSi₂ (Si site)", "CoSi (Si site)"], "about": "The other methods are single points. These solution energies haven't been checked against measurements."}], "members": [{"member": "TiSi (Si site)", "r²SCAN": 1.28, "PBEsol": 1.42, "RPBE": 1.19, "optB86b-vdW": 1.28}, {"member": "Ti₅Si₃ (Si site)", "r²SCAN": 2.21, "PBEsol": 2.3, "RPBE": 2.05, "optB86b-vdW": 2.13}, {"member": "VSi₂ (Si site)"}, {"member": "CoSi (Si site)"}, {"member": "CoSi₂ (Si site)", "r²SCAN": 1.66, "PBEsol": 1.77, "RPBE": 1.47, "optB86b-vdW": 1.51}, {"member": "NiSi (Si site)", "r²SCAN": 1.01, "PBEsol": 1.28, "RPBE": 0.92, "optB86b-vdW": 1.0}, {"member": "NiSi₂ (Si site)", "r²SCAN": -0.69, "PBEsol": -0.33, "RPBE": -0.29, "optB86b-vdW": -0.37}, {"member": "Ni₂Si (Si site)", "r²SCAN": 1.4, "PBEsol": 1.56, "RPBE": 1.27, "optB86b-vdW": 1.3}, {"member": "Ni₃Si (Si site)", "r²SCAN": 2.22, "PBEsol": 2.55, "RPBE": 2.12, "optB86b-vdW": 2.23}, {"member": "ZrSi₂ (Si site)", "r²SCAN": 0.03, "PBEsol": 0.29, "RPBE": 0.11, "optB86b-vdW": 0.17}, {"member": "NbSi₂ (Si site)", "r²SCAN": 1.16, "PBEsol": 1.31, "RPBE": 1.08, "optB86b-vdW": 1.11}, {"member": "MoSi₂ (Si site)", "note": "Its own record lists a doubt.", "PBEsol": 1.52, "RPBE": 1.31, "optB86b-vdW": 1.32}, {"member": "Mo₃Si (Si site)", "r²SCAN": 1.5, "PBEsol": 1.6, "RPBE": 1.43, "optB86b-vdW": 1.4}, {"member": "CsCl-type RuSi (Si site)", "note": "Its own record lists a doubt.", "r²SCAN": 0.6, "PBEsol": 0.96, "RPBE": 0.76, "optB86b-vdW": 0.71}, {"member": "RhSi (Si site)", "r²SCAN": 2.5, "PBEsol": 2.56, "RPBE": 2.33, "optB86b-vdW": 2.38}, {"member": "Pd₂Si (Si site)", "r²SCAN": 1.54, "PBEsol": 2.04, "RPBE": 1.43, "optB86b-vdW": 1.68}, {"member": "TaSi₂ (Si site)", "r²SCAN": 0.76, "PBEsol": 0.92, "RPBE": 0.68, "optB86b-vdW": 0.72}, {"member": "WSi₂ (Si site)", "note": "Its own record lists a doubt.", "PBEsol": 1.24, "RPBE": 1.01, "optB86b-vdW": 1.03}, {"member": "IrSi (Si site)", "r²SCAN": 2.65, "PBEsol": 2.63, "RPBE": 2.49, "optB86b-vdW": 2.52}]}, {"quantity": "the migration barrier of the guest and a vacancy as a pair, along the easiest direction, in eV", "methods_and_checks": [{"for": ["TiSi (Si site)", "CoSi₂ (Si site)", "NiSi (Si site)", "NiSi₂ (Si site)", "ZrSi₂ (Si site)", "NbSi₂ (Si site)", "MoSi₂ (Si site)", "CsCl-type RuSi (Si site)", "RhSi (Si site)", "TaSi₂ (Si site)", "WSi₂ (Si site)", "IrSi (Si site)"], "about": "Calculated in the DFT code at 0 K, at r²SCAN's structures, which began from a learned potential's search. The other methods are single points. In compounds, activation energies were on average 51% off the measured ones, and 9 of 10 were too high. That misses our mark for the values."}, {"for": ["VSi₂ (Si site)", "CoSi (Si site)"], "about": "The other methods are single points. In compounds, activation energies were on average 51% off the measured ones, and 9 of 10 were too high. That misses our mark for the values."}], "members": [{"member": "TiSi (Si site)", "note": "A host atom's hop limits the path, and atoms can take wrong sites well under its top. Cycles with two host atoms on wrong sites weren't tried, so the barrier is an upper bound. Its own record lists a doubt.", "r²SCAN": 2.97, "PBEsol": 2.86, "RPBE": 2.73, "optB86b-vdW": 2.77}, {"member": "VSi₂ (Si site)"}, {"member": "CoSi (Si site)"}, {"member": "CoSi₂ (Si site)", "note": "Its own record lists a doubt.", "r²SCAN": 1.38, "PBEsol": 1.37, "RPBE": 1.23, "optB86b-vdW": 1.31}, {"member": "NiSi (Si site)", "r²SCAN": 1.05, "PBEsol": 1.17, "RPBE": 1.02, "optB86b-vdW": 1.1}, {"member": "NiSi₂ (Si site)", "r²SCAN": 1.59, "PBEsol": 1.51, "RPBE": 1.27, "optB86b-vdW": 1.37}, {"member": "ZrSi₂ (Si site)", "r²SCAN": 1.11, "PBEsol": 1.2, "RPBE": 1.06, "optB86b-vdW": 1.13}, {"member": "NbSi₂ (Si site)", "r²SCAN": 0.78, "PBEsol": 0.82, "RPBE": 0.72, "optB86b-vdW": 0.76}, {"member": "MoSi₂ (Si site)", "note": "Its own record lists a doubt.", "r²SCAN": 0.37, "PBEsol": 0.37, "RPBE": 0.31, "optB86b-vdW": 0.32}, {"member": "CsCl-type RuSi (Si site)", "note": "Its own record lists a doubt.", "r²SCAN": 2.24, "PBEsol": 2.25, "RPBE": 1.99, "optB86b-vdW": 2.03}, {"member": "RhSi (Si site)", "r²SCAN": 0.53, "PBEsol": 0.49, "RPBE": 0.51, "optB86b-vdW": 0.5}, {"member": "TaSi₂ (Si site)", "r²SCAN": 1.04, "PBEsol": 1.06, "RPBE": 0.96, "optB86b-vdW": 0.98}, {"member": "WSi₂ (Si site)", "note": "Its own record lists a doubt.", "r²SCAN": 0.65, "PBEsol": 0.67, "RPBE": 0.58, "optB86b-vdW": 0.61}, {"member": "IrSi (Si site)", "r²SCAN": 0.72, "PBEsol": 0.68, "RPBE": 0.68, "optB86b-vdW": 0.69}]}, {"quantity": "the activation energy at a fixed concentration of vacancies, in eV", "methods_and_checks": [{"for": ["TiSi (Si site)", "CoSi₂ (Si site)", "NiSi (Si site)", "NiSi₂ (Si site)", "ZrSi₂ (Si site)", "NbSi₂ (Si site)", "MoSi₂ (Si site)", "CsCl-type RuSi (Si site)", "RhSi (Si site)", "TaSi₂ (Si site)", "WSi₂ (Si site)", "IrSi (Si site)"], "about": "Calculated in the DFT code at 0 K, at r²SCAN's structures, which began from a learned potential's search. The other methods are single points. In compounds, activation energies were on average 51% off the measured ones, and 9 of 10 were too high. That misses our mark for the values."}, {"for": ["VSi₂ (Si site)", "CoSi (Si site)"], "about": "The other methods are single points. In compounds, activation energies were on average 51% off the measured ones, and 9 of 10 were too high. That misses our mark for the values."}], "members": [{"member": "TiSi (Si site)", "note": "A host atom's hop limits the path, and atoms can take wrong sites well under its top. Cycles with two host atoms on wrong sites weren't tried, so the barrier is an upper bound. Its own record lists a doubt.", "r²SCAN": 3.0, "PBEsol": 2.9, "RPBE": 2.77, "optB86b-vdW": 2.8}, {"member": "VSi₂ (Si site)"}, {"member": "CoSi (Si site)"}, {"member": "CoSi₂ (Si site)", "note": "Its own record lists a doubt.", "r²SCAN": 1.31, "PBEsol": 1.29, "RPBE": 1.16, "optB86b-vdW": 1.24}, {"member": "NiSi (Si site)", "r²SCAN": 1.25, "PBEsol": 1.33, "RPBE": 1.23, "optB86b-vdW": 1.3}, {"member": "NiSi₂ (Si site)", "r²SCAN": 1.79, "PBEsol": 1.75, "RPBE": 1.51, "optB86b-vdW": 1.64}, {"member": "ZrSi₂ (Si site)", "r²SCAN": 1.47, "RPBE": 1.3, "optB86b-vdW": 1.38}, {"member": "NbSi₂ (Si site)", "r²SCAN": 0.85, "PBEsol": 0.92, "RPBE": 0.8, "optB86b-vdW": 0.87}, {"member": "MoSi₂ (Si site)", "note": "Its own record lists a doubt.", "r²SCAN": 1.04, "PBEsol": 1.0, "RPBE": 0.89, "optB86b-vdW": 0.96}, {"member": "CsCl-type RuSi (Si site)", "note": "Its own record lists a doubt.", "r²SCAN": 2.57, "PBEsol": 2.54, "RPBE": 2.21, "optB86b-vdW": 2.25}, {"member": "RhSi (Si site)", "r²SCAN": 0.33, "PBEsol": 0.39, "RPBE": 0.32, "optB86b-vdW": 0.35}, {"member": "TaSi₂ (Si site)", "r²SCAN": 1.17, "PBEsol": 1.17, "RPBE": 1.07, "optB86b-vdW": 1.1}, {"member": "WSi₂ (Si site)", "note": "Its own record lists a doubt.", "r²SCAN": 1.21, "PBEsol": 1.09, "RPBE": 0.99, "optB86b-vdW": 1.04}, {"member": "IrSi (Si site)", "r²SCAN": 0.44, "PBEsol": 0.54, "RPBE": 0.39, "optB86b-vdW": 0.46}]}, {"quantity": "the binding energy of the lowest pair of the guest and a vacancy, positive where they attract, in eV", "methods_and_checks": [{"for": ["TiSi (Si site)", "CoSi₂ (Si site)", "NiSi (Si site)", "NiSi₂ (Si site)", "ZrSi₂ (Si site)", "NbSi₂ (Si site)", "MoSi₂ (Si site)", "CsCl-type RuSi (Si site)", "RhSi (Si site)", "TaSi₂ (Si site)", "WSi₂ (Si site)", "IrSi (Si site)"], "about": "Calculated in the DFT code at 0 K, at r²SCAN's structures, which began from a learned potential's search. The other methods are single points. In compounds, activation energies were on average 51% off the measured ones, and 9 of 10 were too high. That misses our mark for the values."}, {"for": ["VSi₂ (Si site)", "CoSi (Si site)"], "about": "The other methods are single points. In compounds, activation energies were on average 51% off the measured ones, and 9 of 10 were too high. That misses our mark for the values."}], "members": [{"member": "TiSi (Si site)", "note": "A host atom's hop limits the path, and atoms can take wrong sites well under its top. Cycles with two host atoms on wrong sites weren't tried, so the barrier is an upper bound. Its own record lists a doubt.", "r²SCAN": -0.03, "PBEsol": -0.04, "RPBE": -0.03, "optB86b-vdW": -0.03}, {"member": "VSi₂ (Si site)"}, {"member": "CoSi (Si site)"}, {"member": "CoSi₂ (Si site)", "note": "Its own record lists a doubt.", "r²SCAN": 0.06, "PBEsol": 0.08, "RPBE": 0.07, "optB86b-vdW": 0.07}, {"member": "NiSi (Si site)", "r²SCAN": -0.2, "PBEsol": -0.16, "RPBE": -0.21, "optB86b-vdW": -0.19}, {"member": "NiSi₂ (Si site)", "r²SCAN": -0.2, "PBEsol": -0.24, "RPBE": -0.25, "optB86b-vdW": -0.26}, {"member": "ZrSi₂ (Si site)", "r²SCAN": -0.37, "PBEsol": -0.24, "RPBE": -0.24, "optB86b-vdW": -0.25}, {"member": "NbSi₂ (Si site)", "r²SCAN": -0.07, "PBEsol": -0.1, "RPBE": -0.08, "optB86b-vdW": -0.1}, {"member": "MoSi₂ (Si site)", "note": "Its own record lists a doubt.", "r²SCAN": -0.67, "PBEsol": -0.64, "RPBE": -0.59, "optB86b-vdW": -0.63}, {"member": "CsCl-type RuSi (Si site)", "note": "Its own record lists a doubt.", "r²SCAN": -0.32, "PBEsol": -0.28, "RPBE": -0.22, "optB86b-vdW": -0.23}, {"member": "RhSi (Si site)", "r²SCAN": 0.2, "PBEsol": 0.1, "RPBE": 0.19, "optB86b-vdW": 0.15}, {"member": "TaSi₂ (Si site)", "r²SCAN": -0.12, "PBEsol": -0.11, "RPBE": -0.11, "optB86b-vdW": -0.12}, {"member": "WSi₂ (Si site)", "note": "Its own record lists a doubt.", "r²SCAN": -0.56, "PBEsol": -0.42, "RPBE": -0.41, "optB86b-vdW": -0.43}, {"member": "IrSi (Si site)", "r²SCAN": 0.27, "PBEsol": 0.13, "RPBE": 0.28, "optB86b-vdW": 0.24}]}]}